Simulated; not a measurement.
{"formula": "Be2Ge2AsP3", "space_group": "C2", "property": "Seebeck coefficient against doping and temperature", "of": {"carriers": "holes"}, "method": {"name": "Boltzmann equation at a constant relaxation time, on r²SCAN's bands with spin–orbit coupling", "program": "The DFT code and BoltzTraP2 26.3.1", "known_error": "In our tests on 18 doped crystals with gaps under 1 eV in r²SCAN, it missed 76 measured coefficients by 24 μV/K in the median, and nine in ten by under 100."}, "notes": ["BoltzTraP2 interpolated the bands from 617 k-points that symmetry leaves distinct, and misses further points near the edges by about 1 meV.", "Each mass is that of one parabolic band with as many holes and the same conductivity or Seebeck coefficient. Those are of the holes alone, and count the undoped crystal's own among them.", "The values without an axis are for grains of all orientations side by side. In so low a symmetry the axes are the conductivity's principal ones, which are found anew at each doping and temperature.", "While one sign of carrier conducts, the coefficient depends on how the relaxation time changes with energy, and not on its length. The second set of values has scattering in proportion to the density of states, which in doped crystals missed measurements by more, nearly always falling short, and sometimes had the wrong sign.", "Doping only moves the Fermi level in the static crystal's bands, which is crude at 10²¹ per cm³. Phonon drag and polarons are left out, and whether the crystal can be so doped or so heated isn't calculated."], "caution": "Some of these results are doubtful; see the notes after them.", "values": {"net_doping_per_cm3": [1e+18, 1e+19, 1e+20, 1e+21], "seebeck_coefficient_microvolt_per_K": {"300 K": [436, 255, 120, 39], "600 K": [576, 382, 205, 75], "900 K": [623, 451, 263, 106]}, "seebeck_coefficient_with_scattering_by_density_of_states_microvolt_per_K": {"300 K": [319, 146, 57, 23], "600 K": [460, 270, 121, 43], "900 K": [514, 349, 177, 63]}, "seebeck_coefficient_by_axis_microvolt_per_K": {"best conducting": {"300 K": [420, 240, 110, 37], "600 K": [559, 365, 192, 71], "900 K": [611, 436, 250, 101]}, "second": {"300 K": [443, 261, 119, 40], "600 K": [578, 383, 205, 75], "900 K": [619, 451, 263, 106]}, "third": {"300 K": [474, 290, 141, 42], "600 K": [612, 416, 231, 80], "900 K": [649, 477, 284, 113]}}, "conductivity_over_relaxation_time_1e18_per_ohm_m_s": {"300 K": [0.074, 0.71, 6.7, 63], "600 K": [0.067, 0.67, 6.5, 62], "900 K": [0.067, 0.65, 6.4, 61]}, "conductivity_over_relaxation_time_by_axis_1e18_per_ohm_m_s": {"best conducting": {"300 K": [0.12, 1.1, 9.1, 71], "600 K": [0.093, 0.92, 8.5, 70], "900 K": [0.085, 0.82, 7.9, 68]}, "second": {"300 K": [0.071, 0.7, 6.8, 63], "600 K": [0.068, 0.67, 6.6, 62], "900 K": [0.068, 0.65, 6.5, 61]}, "third": {"300 K": [0.033, 0.34, 4.1, 54], "600 K": [0.041, 0.42, 4.5, 53], "900 K": [0.048, 0.46, 4.8, 52]}}, "undoped_seebeck_coefficient_microvolt_per_K": {"600 K": 73, "900 K": 73}, "undoped_seebeck_coefficient_with_scattering_by_density_of_states_microvolt_per_K": {"600 K": -27, "900 K": -48}, "undoped_seebeck_coefficient_by_axis_microvolt_per_K": {"best conducting": {"600 K": 113, "900 K": 81}, "second": {"600 K": -16, "900 K": 10}, "third": {"600 K": 146, "900 K": 158}}, "undoped_conductivity_over_relaxation_time_1e18_per_ohm_m_s": {"600 K": 0.00031, "900 K": 0.016}, "undoped_conductivity_over_relaxation_time_by_axis_1e18_per_ohm_m_s": {"best conducting": {"600 K": 0.00039, "900 K": 0.02}, "second": {"600 K": 0.00034, "900 K": 0.018}, "third": {"600 K": 0.00019, "900 K": 0.011}}, "undoped_carriers_of_each_sign_per_cm3": {"600 K": 2400000000000000.0, "900 K": 1.3e+17}, "fermi_level_below_the_valence_band_top_eV": {"300 K": [-0.05, 0.01, 0.11, 0.35], "600 K": [-0.19, -0.06, 0.08, 0.34], "900 K": [-0.35, -0.17, 0.03, 0.33]}, "conductivity_mass_in_electron_masses": {"300 K": [0.38, 0.4, 0.42, 0.45], "600 K": [0.42, 0.42, 0.43, 0.46], "900 K": [0.44, 0.44, 0.44, 0.47]}, "seebeck_mass_in_electron_masses": {"300 K": [0.64, 0.71, 0.97, 1.3], "600 K": [0.95, 0.97, 1.1, 1.3], "900 K": [1.1, 1.1, 1.2, 1.3]}, "highest_power_factor_over_relaxation_time_1e10_W_per_m_K2_s": {"300 K": 12, "600 K": 38, "900 K": 70}, "doping_at_that_power_factor_per_cm3": {"300 K": 5e+20, "600 K": 5e+20, "900 K": 7e+20}, "seebeck_coefficient_at_that_power_factor_microvolt_per_K": {"300 K": 63, "600 K": 107, "900 K": 126}, "with_a_coefficient_of_at_least_100_microvolt_per_K": {"highest_power_factor_over_relaxation_time_1e10_W_per_m_K2_s": {"300 K": 10}, "doping_at_that_power_factor_per_cm3": {"300 K": 2e+20}, "seebeck_coefficient_at_that_power_factor_microvolt_per_K": {"300 K": 101}}, "gap_of_these_bands_eV": 0.99}, "structure": {"cell": {"a": 11.739, "b": 5.235, "c": 5.241, "beta": 116.47}, "sites": [["Be", "4c", 0.1283, 0, 0.87], ["Ge", "4c", 0.1265, 0.513, 0.3815], ["As", "2a", 0, 0.2265, 0], ["P", "2b", 0, 0.7838, 0.5], ["P", "4c", 0.2499, 0.2571, 0.7739]], "relaxed_in": "r²SCAN", "starting_structure": "a calculated one from the Open Quantum Materials Database"}, "ground_state": {"method": "r²SCAN", "program": "dft", "energy_above_hull_meV_per_atom": 4, "magnetic_order": "none"}, "notes_on_the_results": {"notes": ["The undoped crystal's own electrons and holes change the coefficient by 10 μV/K or more up to 10¹⁸ per cm³ at 900 K, and the second set's often at heavier doping and lower temperature too. Those values hang on the gap, and on giving electrons and holes the same relaxation time. r²SCAN usually makes a gap too narrow. HSE06 gives these bands a gap of 1.44 eV.", "The bands have a gap of 0.99 eV, against a gap of 1.03 eV without spin–orbit coupling.", "Within 0.3 eV of their top, the valence bands have maxima at Γ (one valley), at Γ (one valley, 0.06 eV lower) and at Γ (one valley, 0.18 eV lower).", "The undoped values hang on the gap, and the coefficient above all on the assumption that electrons and holes have the same relaxation time. At 600 and 900 K the two sets disagree even in its sign, so the bands alone don't settle it. At 600 K they hold only for a perfect crystal, since a real one's defects can outnumber so few carriers. At 300 K the gap is too wide for the sums to give them.", "The highest power factor is sought among the dopings of 10¹⁷ to 10²¹ per cm³ that give the coefficient the carriers' own sign, and leave the Fermi level within 0.5 eV of the gap. At 300 K its coefficient is under 100 μV/K in size, so the carriers' own conduction of heat would leave a poor thermoelectric.", "The remaining notes are on the crystal's structure and ground state.", "At its size, the gap in r²SCAN is typically 20 to 40% too narrow, by our tests, and can be under half the real one."]}, "run_times": {"this_property": ["r²SCAN+SOC single point with band energies, 4 runs (8 atoms, 72 k-points): from 14 s (bands at 72 k-points) to 38 s (bands at 261 k-points) on 16 vCPUs (AMD EPYC), summing to 1.7 min.", "BoltzTraP2, band interpolation and Boltzmann transport (8 atoms, 14 bands, 617 irreducible k-points): 42 s on 4 vCPUs (AMD EPYC).", "BoltzTraP2, band interpolation and search for valleys (8 atoms, 14 bands, 617 irreducible k-points): 43 s on 4 vCPUs (AMD EPYC).", "Together these used 33 vCPU-minutes."]}}